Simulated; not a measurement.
{"formula": "Sn3O2F2", "space_group": "Pnma", "property": "Mössbauer parameters", "of": {"nucleus": "119Sn"}, "method": {"name": "r²SCAN+rVV10", "program": "dft", "known_error": "In our tests its isomer shifts missed 27 measured ones by 0.12 mm/s on average, and its splittings were typically a quarter off, and too large for tin(II)."}, "notes": ["The parameters are for atoms at rest. Velocities are for the γ ray of 23.87 keV. The splitting has the sign of eQVzz, for the excited level's tabulated quadrupole moment Q of −132 mb (Stone, IAEA, INDC(NDS)-0833, 2021). A site's number counts its element's sites in the structure's order.", "The isomer shift is against CaSnO₃ or SnO₂, from the density at the nucleus by a straight line that is fitted to the measured shifts of 27 sites. How well it ranks similar crystals hasn't been tested.", "Spin–orbit coupling is left out, which can move the gradients at and beside Sn. In our tests it moved some heavy elements' by next to nothing, and Bi's in Bi₂Se₃ by over half.", "The remaining notes are on the crystal's structure and ground state.", "The gap in r²SCAN+rVV10 is typically 20 to 30% too narrow, by our tests."], "structure": {"cell": {"a": 12.172, "b": 5.303, "c": 8.648}, "sites": [["Sn", "4c", 0.0829, 0.25, 0.1918], ["Sn", "4c", 0.0678, 0.25, 0.5973], ["Sn", "4c", 0.2812, 0.25, 0.8703], ["O", "8d", 0.0781, 0.0019, 0.3942], ["F", "4c", 0.2481, 0.25, 0.2386], ["F", "4c", 0.3381, 0.25, 0.6458]], "relaxed_in": "r²SCAN+rVV10", "starting_structure": "a calculated one from the Materials Project"}, "values": {"sites": {"Sn1": {"isomer_shift_mm_per_s": 3.1, "quadrupole_splitting_mm_per_s": 2.46, "Vzz_1e21_V_per_m2": -29.5, "asymmetry": 0.2, "Vzz_axis": "at 46° to its shortest bond (to F)"}, "Sn2": {"isomer_shift_mm_per_s": 2.83, "quadrupole_splitting_mm_per_s": 1.83, "Vzz_1e21_V_per_m2": -22.0, "asymmetry": 0.03, "Vzz_axis": "at 54° to its shortest bond (to O)"}, "Sn3": {"isomer_shift_mm_per_s": 3.15, "quadrupole_splitting_mm_per_s": 2.47, "Vzz_1e21_V_per_m2": -29.6, "asymmetry": 0.21, "Vzz_axis": "at 45° to its shortest bond (to F)"}}, "mean_isomer_shift_mm_per_s": 3.03}, "ground_state": {"method": "r²SCAN+rVV10", "program": "dft", "energy_above_hull_meV_per_atom": 84, "magnetic_order": "none"}, "notes_on_the_results": {"notes": ["By Löwdin's projections, Sn1's valence shell holds 1.69 s and 1.34 p electrons, of which the p orbital along the axis of Vzz holds 0.65 electrons, and the two across it 0.34 each on average; Sn2's valence shell holds 1.59 s and 1.50 p electrons, of which the p orbital along the axis of Vzz holds 0.71 electrons, and the two across it 0.39 each on average; Sn3's valence shell holds 1.67 s and 1.36 p electrons, of which the p orbital along the axis of Vzz holds 0.65 electrons, and the two across it 0.36 each on average. These counts move charge from anions to cations, so they compare only between sites with like neighbours, and to about 0.03 electron. In our tests such counts followed large changes of a gradient, but not always those of about 10%. In a few test crystals an s electron was worth about +3.6 mm/s of shift, and a p electron −0.4."]}, "run_times": {"this_property": ["r²SCAN+rVV10 single point with electric field gradients (28 atoms, 105 k-points): 22 s on 16 vCPUs (AMD EPYC).", "r²SCAN+rVV10 single point (28 atoms, 105 k-points): 30 s on 16 vCPUs (AMD EPYC).", "Together these used 14 vCPU-minutes."]}}